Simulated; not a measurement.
{"formula": "Co5In6", "space_group": "Immm", "property": "magnetic moments under pressure", "method": {"name": "r²SCAN, from cells of slightly less and more volume with the shape and atoms relaxed, at 0 K", "program": "dft", "known_error": "In our tests of r²SCAN on three strongly magnetic metals, the net moment's fall with pressure was within 12% of the measured one in two of them, but three times too small in YFe₂, and in 29 crystals whose d ln m/d ln V was 1 or more, another meta-GGA found no magnetic order in half, and typically differed by a factor of two in the rest."}, "notes": ["The remaining notes are on the crystal's structure and ground state.", "r²SCAN puts the magnetic metals Cr, Fe and Co too low in energy beside many of their compounds, so one that has been made can seem unstable, most of all where that element is among its competing phases.", "r²SCAN can give a metal moments that are too large, or that the real one lacks, and can choose the wrong order."], "caution": "The crystal's structure or ground state is in some doubt; see the notes after the results.", "values": {"log_moment_slope_with_log_volume": 2.27, "hydrostatic_bulk_modulus_GPa": 98.2}, "structure": {"cell": {"a": 4.422, "b": 6.182, "c": 13.199}, "sites": [["Co", "2a", 0, 0, 0], ["Co", "4i", 0, 0, 0.3291], ["Co", "4j", 0.5, 0, 0.1643], ["In", "4h", 0, 0.2411, 0.5], ["In", "8l", 0, 0.2546, 0.163]], "relaxed_in": "r²SCAN", "starting_structure": "a guess, made by putting other elements into a known structure and scaling its cell"}, "ground_state": {"method": "r²SCAN", "program": "dft", "energy_above_hull_meV_per_atom": 155, "magnetic_order": "antiferromagnetic"}, "notes_on_the_results": {"notes": ["With 2% less and more volume (steps of 0.02 in ln V), and the shape and atoms relaxed, in the same magnetic order, the pressure changes by +2.07 and −1.86 GPa, which is a bulk modulus of 98.2 GPa. Each 1% of volume changes a by 0.33%, b by 0.34% and c by 0.32%.", "The integral of the spin density's size, which is 0.65 μB per atom, changes by −4.69% when squeezed and by +4.40% when stretched, so d ln m/d ln V is 2.27.", "The remaining notes are on the crystal's structure and ground state.", "In its magnetic order, a distortion strains the crystal by up to 0.8% and shifts atoms by up to 0.03 Å, which is averaged out in the structure that is given."]}, "run_times": {"this_property": ["r²SCAN relaxation in a fixed cell, 7 runs (22 atoms, 240 k-points, spin-polarised): from 55 s (1 step) to 2.7 min (3 steps) on 16 vCPUs (Intel Xeon), summing to 15 min."]}}